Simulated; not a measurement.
{"formula": "Ba3In2O6", "space_group": "I4/mmm", "property": "point defect", "of": {"defect": "O vacancy", "site": ["O", "8g", 0, 0.5, 0.084]}, "method": {"name": "DD-RSH-CAM supercell at one k-point, with the atoms held where r²SCAN left them after a search in PBEsol, and corrected for its size", "program": "VASP 6.6.1, with our DFT code for the band gap and the permittivities, and pydefect 0.10.1 for the correction", "known_error": "Seven anion vacancies' levels were 0.2 eV from measured ones on average."}, "notes": ["In our tests on nine oxides of Zn, Cd or main-group metals, DD-RSH-CAM's gap was always wider than the measured one, by 0.7 eV on average. So this gap may be too wide, and levels may lie nearer one edge or both than is given.", "The remaining notes are on the crystal's structure and ground state.", "The gap of an oxide of Zn, Cd, In or tetravalent Sn in r²SCAN is often half the real one."], "caution": "Some of these results are doubtful; see the notes after them.", "values": {"host_band_gap_eV": 3.1, "stable_charges": null, "transition_levels": [{"charges": "+2/0", "above_valence_band_eV": null, "below_conduction_band_eV": null}]}, "structure": {"cell": {"a": 4.203, "c": 21.653}, "sites": [["Ba", "2a", 0, 0, 0], ["Ba", "4e", 0, 0, 0.1831], ["In", "4e", 0, 0, 0.3977], ["O", "4e", 0, 0, 0.3016], ["O", "8g", 0, 0.5, 0.084]], "relaxed_in": "r²SCAN", "starting_structure": "a measured one from the Crystallography Open Database"}, "ground_state": {"method": "r²SCAN", "program": "our DFT code", "energy_above_hull_meV_per_atom": 0, "magnetic_order": "none"}, "notes_on_the_results": {"notes": ["Charges from +2 to 0 were calculated, in a supercell of 99 atoms whose images lie 12.6 Å apart. There, at one mean-value k-point, away from Γ, VASP relaxed eight defect structures with PBEsol, and then, with r²SCAN, the best at each charge that the defect held. A relaxation stops, often at its first step in the second functional, once it is predicted to gain under 4 meV more in the first or 8 meV in the second, and that gain is counted. One that runs out of steps may have up to 50 meV left. The size correction (after Kumagai and Oba) uses a static permittivity of 17 to 25 by axis. Of two sites it is on the one that is lowest at a charge of +2, by 0.59 eV in PBEsol. Its other charges were started only there, and on another site its levels may differ.", "VASP then ran DD-RSH-CAM on two of the defect's structures and on the perfect cell, with the atoms held. Those are the states that were stable in r²SCAN or might become so, and the hybrid hasn't tested any other charge. The valence-band top is the perfect cell's highest level, moved by r²SCAN's step from its k-point to the true top, and the gap of 3.1 eV is DD-RSH-CAM's by our DFT code. DD-RSH-CAM's share of exact exchange falls from 100% at short range to 24% at long range, which is the inverse of the crystal's electronic permittivity, and is half way between at 0.4 Å.", "As the Fermi level rises through the gap, the defect's charge seems to go from +2 to 0. (+2/0) isn't settled: at a charge of +1, the search for a trapped electron found only one that has at most a quarter of its orbital on any one atom, and whose depth this method can't give. Such a carrier can still be a small polaron that one atom shares with its neighbours. By r²SCAN or r²SCAN+rVV10, with the self-interaction taken out, most that we examined had over two thirds of their orbital on seven atoms. Whatever that state's energy, the charges +2 and 0 cross 2.72 eV above the valence-band top and 0.38 eV below the conduction-band bottom. The charge of 0 may not be stable at all, since the state at a charge of +1 may lie lower. No negative state was found to be stable in the gap.", "Counting from the valence-band top, the study from r²SCAN's energies, in HSE06's gap of 2.1 eV, has (+2/0) unsettled at 1.98 eV. Not all of that study's levels are settled.", "At a charge of +2, its 2 nearest In (at first 2.14 Å away) move about 0.2 Å outwards. At a charge of 0, its 2 nearest In (at first 2.14 Å away) move about 0.05 Å inwards.", "No run was made at a negative charge, since the search stops where PBEsol shows no level of the defect's own for more electrons, so such a state isn't ruled out."]}, "run_times": {"this_property": ["Our DFT code, r²SCAN DFPT permittivity and Born charges with their ground state (11 atoms, 100 k-points, further k-points of its own for the field's response): 10 s on 16 vCPUs (AMD EPYC).", "Our DFT code, RPA@r²SCAN dielectric matrix at one q-point with its ground state (11 atoms, 9 k-points, 798 empty bands, 150 eV screening cutoff): 16 s on 16 vCPUs (AMD EPYC).", "Our DFT code, DD-RSH-CAM single point (11 atoms, 147 k-points): 66 s on 16 vCPUs (AMD EPYC).", "Our DFT code, DD-RSH-CAM's screened stand-in single point with band energies (11 atoms, 147 k-points, bands at 2 k-points): 2.4 min on 16 vCPUs (AMD EPYC).", "Our DFT code, r²SCAN single point (11 atoms, 64 k-points): 6 s on 4 vCPUs (AMD EPYC).", "Our DFT code, HSE06 single point with band energies (11 atoms, 147 k-points, bands at 2 k-points): 84 s on 16 vCPUs (AMD EPYC).", "Our DFT code, r²SCAN single point with band energies (11 atoms, 147 k-points, bands at 4 k-points): 22 s on 4 vCPUs (Intel Xeon).", "Our DFT code, r²SCAN DFPT Γ-point phonons, permittivity and Born charges with their ground state (11 atoms, 100 k-points, further k-points of its own for the field's response): 35 s on 16 vCPUs (AMD EPYC).", "pydefect, finite-size charge corrections, 11 runs: 2 to 4 s each on 4 vCPUs (AMD EPYC), summing to 27 s.", "Its runs, timed or not, include those on the perfect crystal, and the semilocal search for the defect's structures."]}}